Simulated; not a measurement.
{"formula": "LaMgFeSnO6", "space_group": "Pc", "property": "electric field gradients and quadrupole couplings", "method": {"name": "r²SCAN+U (U = 2.5 eV on Fe)", "program": "dft", "known_error": "In our tests on 74 crystals, none a known magnet or with a U, 83 quadrupole couplings lay typically 10% from the measured ones, but small ones can be far off, and in four salts with nearly degenerate d orbitals Fe's Mössbauer splittings were mostly 1.6 to 3 times too large."}, "notes": ["The gradients are for atoms at rest. Vzz is the tensor's principal value of largest size. A coupling is the size of eQVzz/h, for the isotope's tabulated quadrupole moment Q (Stone, IAEA, INDC(NDS)-0833, 2021). A site's number counts its element's sites in the structure's order.", "Spin–orbit coupling is left out, which can move the gradients at and beside Sn. In our tests it moved some heavy elements' by next to nothing, and Bi's in Bi₂Se₃ by over half.", "The gradients are those of the magnetic state, whose order, uneven filling of the orbitals or slight distortion can give a site a gradient or an asymmetry that the structure's symmetry forbids. Where it makes a site's atoms differ, the largest is given. An NQR line leaves out the hyperfine field of that order, which would split it.", "The remaining notes are on the crystal's structure and ground state.", "In our tests on oxides, the gap in r²SCAN with a U missed measured ones by 0.5 eV on average, and was about as often too wide as too narrow.", "r²SCAN+U can choose the wrong magnetic order, or give one to a crystal that really has none."], "values": {"sites": {"Mg": {"Vzz_1e21_V_per_m2": 0.92, "asymmetry": 0.35, "isotope": "25Mg", "quadrupole_coupling_size_MHz": 4.42, "highest_NQR_line_MHz": 1.3}, "La": {"Vzz_1e21_V_per_m2": -15.2, "asymmetry": 0.27, "Vzz_axis": "at 48° to its shortest bond (to O)", "isotope": "139La", "quadrupole_coupling_size_MHz": 75.8, "highest_NQR_line_MHz": 16.1}, "Fe": {"Vzz_1e21_V_per_m2": 2.25, "asymmetry": 0.21}, "Sn": {"Vzz_1e21_V_per_m2": 2.75, "asymmetry": 0.43}, "O1": {"Vzz_1e21_V_per_m2": 6.73, "asymmetry": 0.11, "isotope": "17O", "quadrupole_coupling_size_MHz": 4.17, "highest_NQR_line_MHz": 1.25}, "O2": {"Vzz_1e21_V_per_m2": 5.63, "asymmetry": 0.18, "isotope": "17O", "quadrupole_coupling_size_MHz": 3.48, "highest_NQR_line_MHz": 1.04}, "O3": {"Vzz_1e21_V_per_m2": 6.66, "asymmetry": 0.1, "isotope": "17O", "quadrupole_coupling_size_MHz": 4.12, "highest_NQR_line_MHz": 1.23}, "O4": {"Vzz_1e21_V_per_m2": 6.02, "asymmetry": 0.61, "isotope": "17O", "quadrupole_coupling_size_MHz": 3.72, "highest_NQR_line_MHz": 1.05}, "O5": {"Vzz_1e21_V_per_m2": 6.69, "asymmetry": 0.21, "isotope": "17O", "quadrupole_coupling_size_MHz": 4.14, "highest_NQR_line_MHz": 1.23}, "O6": {"Vzz_1e21_V_per_m2": 6.04, "asymmetry": 0.14, "isotope": "17O", "quadrupole_coupling_size_MHz": 3.74, "highest_NQR_line_MHz": 1.12}}}, "structure": {"cell": {"a": 5.405, "b": 5.596, "c": 9.48, "beta": 124.35}, "sites": [["Mg", "2a", 0, 0.1913, 0], ["La", "2a", 0.4612, 0.2876, 0.501], ["Fe", "2a", 0.2233, 0.2485, 0.7524], ["Sn", "2a", 0.7206, 0.2502, 0.2487], ["O", "2a", 0.0637, 0.0188, 0.3159], ["O", "2a", 0.3434, 0.4438, 0.1882], ["O", "2a", 0.4347, 0.0279, 0.6902], ["O", "2a", 0.6148, 0.2788, 1.001], ["O", "2a", 0.8828, 0.1944, 0.5035], ["O", "2a", 0.9737, 0.442, 0.8148]], "relaxed_in": "r²SCAN+U (U = 2.5 eV on Fe)", "starting_structure": "a guess, made by putting other elements into a known structure and scaling its cell"}, "ground_state": {"method": "r²SCAN+U", "program": "dft", "energy_above_hull_meV_per_atom": 133, "magnetic_order": "antiferromagnetic"}, "run_times": {"this_property": ["r²SCAN+U single point with electric field gradients (40 atoms, 96 k-points, spin-polarised): 82 s on 16 vCPUs (AMD EPYC)."]}}